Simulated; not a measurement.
{"formula": "KAm2F8", "space_group": "C2/m", "property": "plasma frequency and Fermi velocity", "method": {"name": "r²SCAN", "program": "The DFT code and BoltzTraP2 26.3.1", "known_error": "In our tests on 28 metals, its plasma frequencies missed the measured ones by 13% in the median and were mostly too high, most of all in the magnets Fe and FeSn, at 1.7 and 2.6 times the measured."}, "notes": ["BoltzTraP2 interpolated the bands from 1008 irreducible k-points. The sums over the Fermi surface are at 300 K, without spin–orbit coupling. The plasma frequency is Drude's, unscreened. All electrons are taken to have one mean free path λ, which isn't calculated. Correlations that make electrons heavier are left out.", "In reality an actinide's 5f bands are much changed by spin–orbit coupling and by correlation, which are left out, so these figures are only a rough guide wherever those bands reach the Fermi level.", "These are the figures of the magnetic order that is given, and can change much with that order.", "The remaining notes are on the crystal's structure and ground state.", "Nearly all the compounds of Am from which the hull is built are copies of like elements' compounds, so a missing competing phase is likelier than usual.", "A partly filled 5f shell has several states in r²SCAN, and a calculation can end in one that is up to 0.1 eV per atom above the lowest, with another gap and another ranking of the magnetic orders. In our tests against measurement, r²SCAN bound trivalent americium too weakly, by about 0.8 eV for each Am atom, and tetravalent by 0.4. So it can make americium divalent where it really isn't.", "r²SCAN can give a metal moments that are too large, or that the real one lacks, and can choose the wrong order."], "caution": "The crystal's structure or ground state is in some doubt; see the notes after the results.", "structure": {"cell": {"a": 7.021, "b": 10.853, "c": 4.399, "beta": 98.51}, "sites": [["K", "2a", 0, 0, 0], ["Am", "4h", 0, 0.3254, 0.5], ["F", "4g", 0, 0.2651, 0], ["F", "4i", 0.3906, 0, 0.2338], ["F", "8j", 0.1918, 0.1456, 0.5794]], "relaxed_in": "r²SCAN", "starting_structure": "a guess, made by putting other elements into another crystal's structure, with its cell estimated from like compounds, by learned potentials and a fit to DFT's volumes"}, "values": {"plasma_frequency_eV": 0.31, "rms_fermi_velocity_1e5_m_per_s": 0.25, "resistivity_times_mean_free_path_1e-16_ohm_m2": 135, "lowest_plasma_frequency_eV": 0.21, "highest_plasma_frequency_eV": 0.42, "resistivity_times_mean_free_path_along_best_axis_1e-16_ohm_m2": 83.9, "resistivity_times_mean_free_path_along_worst_axis_1e-16_ohm_m2": 248, "spin_polarisation_of_current_percent": 100}, "ground_state": {"method": "r²SCAN", "program": "dft", "energy_above_hull_meV_per_atom": 0, "magnetic_order": "ferromagnetic", "kind_of_order_is_decided_in_this_method": false}, "notes_on_the_results": {"notes": ["The plasma frequency is 0.42 eV along b, 0.27 at 9° from [10−1] and 0.21 at 21° from the normal to the ab plane, with a root mean square of 0.31.", "The resistivity times λ is 83.9 × 10⁻¹⁶ Ω m² along b, 158 at 7° from [10−1] and 248 at 22° from the normal to the ab plane, with a harmonic mean of 135.", "The mean plasma frequency is 0.31 eV for the majority spin and 0.00 eV for the minority spin, which add in squares. In these sums the two spins have 0.88 and 0.00 states per eV and atom. With one relaxation time, the current's spin polarisation is 100%, in favour of the majority spin.", "The remaining notes are on the crystal's structure and ground state.", "The ground state's moments on americium are the spins alone, without the orbital moments that spin–orbit coupling brings. The real moments on americium, and their order, may be quite different, or they may vanish.", "The magnetic order is undecided, since the lowest states are too close to rank with confidence.", "The ground state's Fermi level lies about 0.1 eV below a gap of about 0.6 eV, with 1 hole between them for every 11 atoms. r²SCAN puts the filled 5f levels of americium too high and the empty ones too low, which can close a gap, and then makes its magnetic order unreliable. Such salts are usually insulators, so the real crystal may well have a gap."]}, "run_times": {"this_property": ["r²SCAN single point with band energies, 6 runs (11 atoms, 640 k-points, spin-polarised): from 48 s (bands at 504 k-points) to 2.3 min (bands at 366 k-points) on 16 vCPUs, summing to 9.9 min.", "BoltzTraP2, band interpolation and Boltzmann transport, 3 runs (11 atoms, 4 bands): from 3 s (144 irreducible k-points) to 6 s (1,008 irreducible k-points) on 4 vCPUs (AMD EPYC), summing to 12 s.", "Together these used 2.7 vCPU-hours."]}}